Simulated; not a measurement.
{"material": "amorphous SiO₂/largely crystalline HfO₂ with an oxide layer of Sm", "family": "dipole layers between amorphous silica and largely crystalline hafnia", "design": {"dopant": "Sm", "codopant": null, "share": 50}, "added_cations_1e14_per_cm2": {"Sm": 7.26}, "method": "Learned potentials made this structure. NEP89 quenched the two films, and PET-MAD relaxed them, and then, with every mass set to 25 u, melted the middle of the stack at 5000 K, held it at 3200 K for 4.5 ps, cooled it to 1400 K in 9 ps and then to 100 K, and relaxed it. r²SCAN in our DFT code at 500 eV (PAW, Γ point, dipole correction) then relaxed it for up to 12 steps, towards 0.12 eV/Å. Atoms tagged 0 stayed where the potentials put them, and those tagged 2 moved as one body. The undoped stacks' and crystalline oxides' values were calculated beforehand in our DFT code, with the same PAW files. A threshold shift is the vacuum step of a blank, which is the same stack with a layer of HfO₂, less this stack's. The learned potential is poor for open 4f shells, so it melted Y in place of Sm, and only the DFT relaxation tells the two apart. There Sm is trivalent, with its 4f electrons held in the core, so their levels are left out of the gap.", "check_against_measurements": "This method missed its check: for six elements, differences between mean shifts were 0.32 V off, where 0.25 was allowed and predicting no change gives 0.44. That supports a large change's direction, and not its size. The other quantities are unchecked. No measured shift was compared for Sm.", "limits": "There is no silicon channel, gate metal or fixed charge, and the layer was put at the interface by hand. The potentials have no explicit long-range electrostatics. PET-MAD's energies favour large dipoles more than r²SCAN's do, so it probably exaggerates differences between layers. The slab's free faces can set its gap. The melt's height is fixed by an assumed volume for each oxide, which the added thickness mostly repeats.", "note": "This is one small glass. Its step scatters from glass to glass by 0.6 to 1.2 V, depending on the layer, so only the mean of many is a prediction. A state's shares are as our DFT code divides it among the atoms, and another division would give other shares.", "caution": "Some of these results are doubtful; see the notes after them.", "zero_of_the_shifts": "The blank only adds HfO₂ to HfO₂, which should shift nothing, yet its vacuum step lies 0.26 ± 0.05 V from that of the stack with no layer, for an unknown cause. So the zero of these shifts is unsure by about that much, and those from the blank were mostly more negative than the measured ones.", "threshold_shift_of_all_cells_V": {"mean": -0.612, "standard_error": 0.08, "cells": 127, "mean_from_the_stack_with_no_layer": -0.344}, "r2SCAN": {"vacuum_step_hafnia_less_silica_eV": -1.626, "slab_gap_eV": 3.754, "highest_filled_state_shares": {"O": 0.95, "Si": 0.04, "Hf": 0.0, "Sm": 0.02}, "lowest_empty_state_shares": {"O": 0.4, "Si": 0.0, "Hf": 0.59, "Sm": 0.0}, "threshold_shift_V": -0.151, "largest_force_left_eV_per_angstrom": 0.413, "dopants": {"Sm": {"effective_coordination_number": 5.64, "oxygen_bond_angstrom": 2.325, "share_of_its_oxygens_on_Si": 0.61, "share_of_its_oxygens_on_Hf": 0.45}}, "Si_O_Si_bridges": 38, "oxygens_on_one_Si": 20, "O_O_bonds": 0}, "structure_from_the_learned_potentials": {"cell_angstrom": [10.5, 10.5, 30.0], "elements": "O O Si O Si Si Si O O O O Si O O O O O O O Si O Si O Si O Si Si O O Si O Si O O O O O Si O O Si O Si Si O O Si O O O O Si Si O O O Si O Si O O O O O O O O Si O Si Si O O O O O Hf O O Hf Hf Hf O O Hf O O O O O Hf O O Hf Hf Hf Hf O O O O O Hf O Hf O O O Hf O O O O O O O Hf Hf Hf Hf Hf O Hf Hf O O O O O O Hf O O Hf O O O Hf O O Hf O O O O O Sm Sm O Sm O Sm Sm Sm O O O Sm O Sm O O O O", "tags": "10101110010010010110101010010010010000111011101000000100111001110110001011212111111121122221121212111121122121122222111111212111111121111221111111111111111111111111", "positions_angstrom": [[3.114, 1.306, 10.205], [4.858, 1.587, 7.821], [4.99, 6.855, 9.727], [4.294, 5.002, 6.899], [0.465, 0.962, 14.763], [3.983, 6.166, 14.573], [9.466, 4.608, 14.293], [9.667, 4.363, 6.303], [8.791, 8.791, 8.447], [7.863, 7.224, 12.968], [9.619, 6.216, 7.967], [8.195, 3.984, 6.924], [4.332, 5.907, 10.89], [8.882, 0.385, 5.352], [7.023, 5.058, 6.568], [8.499, 5.357, 10.666], [2.601, 3.229, 6.087], [1.654, 9.61, 11.116], [7.33, 3.119, 11.054], [2.325, 1.642, 6.188], [3.705, 10.319, 15.298], [7.65, 1.052, 6.198], [9.813, 6.238, 14.471], [9.894, 7.629, 8.703], [6.889, 10.22, 11.551], [5.708, 5.776, 7.156], [1.197, 8.036, 6.427], [0.047, 8.15, 12.754], [0.794, 8.129, 8.025], [0.125, 5.529, 6.873], [4.325, 9.594, 10.714], [8.999, 10.402, 8.452], [2.305, 1.253, 7.791], [2.371, 4.31, 11.47], [0.942, 1.291, 5.446], [7.701, 0.554, 7.75], [5.988, 5.991, 8.743], [3.509, 1.893, 8.698], [2.994, 6.069, 13.316], [10.461, 1.156, 13.218], [2.877, 5.771, 11.714], [0.524, 9.231, 5.575], [9.304, 7.582, 13.641], [3.05, 10.457, 11.151], [1.76, 1.857, 15.234], [8.339, 3.732, 8.521], [4.417, 0.045, 13.838], [3.242, 3.494, 8.708], [4.696, 9.592, 7.264], [5.389, 7.23, 6.494], [7.774, 2.646, 6.145], [4.857, 0.524, 6.563], [4.173, 8.086, 7.172], [2.003, 7.034, 11.213], [3.883, 7.493, 8.665], [3.593, 0.827, 5.579], [8.538, 3.836, 10.15], [7.069, 6.374, 16.291], [0.856, 8.156, 11.33], [1.544, 5.079, 7.533], [6.196, 0.616, 5.664], [0.8, 9.952, 15.283], [7.209, 2.656, 16.138], [10.219, 7.734, 10.279], [0.556, 6.672, 5.806], [9.21, 0.379, 9.951], [3.31, 0.494, 12.691], [10.387, 0.167, 5.932], [2.803, 8.039, 6.311], [2.924, 4.26, 7.302], [5.7, 9.205, 11.51], [10.269, 0.291, 7.542], [5.041, 2.731, 21.364], [8.469, 0.943, 21.891], [6.091, 4.483, 22.824], [2.482, 9.925, 18.002], [1.816, 6.23, 23.801], [5.023, 6.242, 21.339], [9.743, 1.312, 15.829], [1.536, 6.173, 19.958], [6.583, 6.569, 18.304], [8.97, 2.719, 17.097], [0.607, 4.383, 20.516], [8.5, 7.897, 21.847], [9.501, 0.981, 23.579], [7.807, 2.723, 20.304], [3.149, 0.804, 20.065], [6.089, 0.983, 22.831], [8.287, 2.731, 23.926], [3.146, 7.981, 23.762], [6.979, 6.235, 22.206], [4.458, 2.653, 16.401], [5.387, 8.093, 18.406], [1.816, 9.727, 23.805], [4.018, 7.949, 21.912], [6.98, 2.732, 22.206], [1.605, 2.687, 20.006], [8.285, 6.225, 23.921], [7.523, 6.254, 20.123], [8.272, 7.824, 18.04], [0.531, 1.019, 20.516], [10.053, 6.184, 19.2], [9.503, 4.481, 23.566], [5.598, 1.077, 14.215], [3.036, 1.344, 16.698], [3.142, 0.979, 23.752], [0.065, 2.723, 22.863], [7.757, 9.71, 20.271], [6.98, 9.733, 22.209], [8.483, 4.596, 21.849], [2.561, 6.266, 21.876], [8.285, 9.727, 23.932], [0.064, 6.228, 22.865], [0.063, 9.727, 22.874], [6.089, 7.983, 22.833], [0.776, 4.476, 24.639], [4.083, 4.481, 21.867], [4.049, 1.02, 21.926], [4.414, 9.646, 19.079], [9.057, 4.407, 19.873], [3.448, 4.486, 17.752], [2.297, 2.728, 18.063], [9.501, 7.981, 23.575], [9.129, 8.049, 19.866], [3.144, 4.483, 23.751], [5.35, 4.99, 17.947], [3.129, 8.248, 19.993], [2.555, 9.727, 21.963], [6.955, 9.76, 16.046], [10.036, 2.724, 18.905], [6.117, 0.999, 16.21], [5.065, 9.738, 21.13], [0.776, 0.981, 24.648], [8.944, 0.935, 19.847], [0.626, 7.996, 20.517], [7.874, 4.447, 13.965], [3.145, 4.421, 19.932], [1.815, 2.728, 23.799], [0.775, 7.975, 24.646], [4.882, 0.526, 17.734], [1.502, 9.77, 19.992], [2.212, 6.008, 18.067], [8.173, 0.982, 17.95], [2.569, 2.699, 21.899], [5.152, 9.153, 13.15], [10.47, 4.004, 13.262], [9.267, 9.655, 16.704], [0.996, 2.808, 11.939], [4.002, 7.602, 15.291], [9.498, 6.26, 16.882], [9.831, 2.944, 10.628], [6.553, 7.996, 14.806], [6.088, 4.449, 15.716], [6.981, 5.35, 12.12], [5.961, 7.762, 10.731], [10.07, 9.759, 19.014], [0.283, 7.92, 16.896], [8.432, 1.231, 11.646], [5.501, 5.869, 13.991], [2.173, 8.553, 16.217], [8.81, 8.552, 14.827], [9.76, 4.178, 15.853], [3.742, 5.046, 15.731], [8.262, 4.554, 18.015]]}, "structure_after_r2SCAN": {"cell_angstrom": [10.5, 10.5, 30.0], "elements": "O O Si O Si Si Si O O O O Si O O O O O O O Si O Si O Si O Si Si O O Si O Si O O O O O Si O O Si O Si Si O O Si O O O O Si Si O O O Si O Si O O O O O O O O Si O Si Si O O O O O Hf O O Hf Hf Hf O O Hf O O O O O Hf O O Hf Hf Hf Hf O O O O O Hf O Hf O O O Hf O O O O O O O Hf Hf Hf Hf Hf O Hf Hf O O O O O O Hf O O Hf O O O Hf O O Hf O O O O O Sm Sm O Sm O Sm Sm Sm O O O Sm O Sm O O O O", "tags": "10101110010010010110101010010010010000111011101000000100111001110110001011212111111121122221121212111121122121122222111111212111111121111221111111111111111111111111", "positions_angstrom": [[3.15, 1.328, 10.202], [4.858, 1.587, 7.821], [4.986, 6.859, 9.697], [4.294, 5.002, 6.899], [0.836, 0.803, 14.563], [4.14, 6.135, 14.385], [9.509, 4.349, 13.915], [9.667, 4.363, 6.303], [8.791, 8.791, 8.447], [8.066, 7.238, 12.723], [9.619, 6.216, 7.967], [8.195, 3.984, 6.924], [4.363, 5.9, 10.854], [8.882, 0.385, 5.352], [7.023, 5.058, 6.568], [8.862, 5.336, 10.598], [2.601, 3.229, 6.087], [1.793, 9.576, 10.965], [7.605, 3.164, 11.003], [2.325, 1.642, 6.188], [4.165, 10.316, 15.166], [7.65, 1.052, 6.198], [10.165, 5.878, 13.789], [9.894, 7.629, 8.703], [7.012, 10.226, 11.374], [5.708, 5.776, 7.156], [1.197, 8.036, 6.427], [0.229, 8.192, 12.68], [0.794, 8.129, 8.025], [0.125, 5.529, 6.873], [4.467, 9.642, 10.525], [8.999, 10.402, 8.452], [2.305, 1.253, 7.791], [2.439, 4.341, 11.622], [0.942, 1.291, 5.446], [7.701, 0.554, 7.75], [5.988, 5.991, 8.743], [3.509, 1.893, 8.698], [3.036, 6.308, 13.237], [10.894, 0.835, 13.015], [2.916, 5.828, 11.685], [0.524, 9.231, 5.575], [9.537, 7.344, 13.392], [3.173, 10.408, 11.052], [2.111, 1.745, 14.982], [8.339, 3.732, 8.521], [4.658, 0.064, 13.628], [3.242, 3.494, 8.708], [4.696, 9.592, 7.264], [5.389, 7.23, 6.494], [7.774, 2.646, 6.145], [4.857, 0.524, 6.563], [4.173, 8.086, 7.172], [2.047, 7.007, 11.026], [3.883, 7.493, 8.665], [3.593, 0.827, 5.579], [8.817, 3.824, 10.066], [7.187, 6.274, 16.091], [0.949, 8.166, 11.221], [1.544, 5.079, 7.533], [6.196, 0.616, 5.664], [1.161, 9.831, 15.196], [7.472, 2.481, 15.771], [10.234, 7.771, 10.265], [0.556, 6.672, 5.806], [9.27, 0.371, 9.942], [3.448, 0.439, 12.58], [10.387, 0.167, 5.932], [2.803, 8.039, 6.311], [2.924, 4.26, 7.302], [5.831, 9.221, 11.336], [10.269, 0.291, 7.542], [5.241, 2.68, 21.065], [8.656, 0.885, 21.598], [6.286, 4.424, 22.524], [2.724, 9.925, 17.791], [2.011, 6.17, 23.501], [5.217, 6.183, 21.03], [10.093, 1.237, 15.576], [1.706, 6.103, 19.669], [6.713, 6.526, 18.052], [9.194, 2.615, 16.787], [0.782, 4.313, 20.249], [8.699, 7.829, 21.541], [9.696, 0.921, 23.279], [7.979, 2.653, 20.009], [3.366, 0.766, 19.803], [6.284, 0.923, 22.531], [8.482, 2.671, 23.626], [3.34, 7.922, 23.462], [7.174, 6.176, 21.906], [4.654, 2.614, 16.245], [5.529, 8.063, 18.08], [2.011, 9.667, 23.504], [4.214, 7.881, 21.622], [7.174, 2.672, 21.906], [1.779, 2.629, 19.735], [8.48, 6.166, 23.621], [7.7, 6.165, 19.836], [8.411, 7.771, 17.791], [0.734, 0.959, 20.273], [10.224, 6.1, 18.937], [9.698, 4.422, 23.266], [5.829, 1.142, 13.88], [3.263, 1.259, 16.529], [3.336, 0.92, 23.452], [0.259, 2.664, 22.563], [7.925, 9.649, 19.98], [7.174, 9.674, 21.909], [8.677, 4.523, 21.55], [2.755, 6.208, 21.58], [8.479, 9.668, 23.632], [0.258, 6.169, 22.565], [0.258, 9.667, 22.574], [6.283, 7.923, 22.533], [0.971, 4.417, 24.339], [4.275, 4.422, 21.573], [4.256, 0.979, 21.65], [4.642, 9.627, 18.854], [9.239, 4.332, 19.564], [3.629, 4.412, 17.506], [2.454, 2.664, 17.799], [9.696, 7.922, 23.275], [9.33, 7.965, 19.564], [3.338, 4.423, 23.451], [5.501, 4.935, 17.743], [3.34, 8.205, 19.71], [2.756, 9.664, 21.675], [7.318, 9.788, 15.57], [10.239, 2.638, 18.631], [6.315, 0.893, 15.917], [5.267, 9.682, 20.869], [0.97, 0.922, 24.348], [9.141, 0.875, 19.563], [0.831, 7.921, 20.239], [7.904, 4.487, 13.756], [3.308, 4.354, 19.656], [2.01, 2.669, 23.499], [0.97, 7.916, 24.346], [5.176, 0.47, 17.524], [1.707, 9.711, 19.754], [2.44, 5.999, 17.804], [8.382, 0.91, 17.676], [2.774, 2.648, 21.617], [5.284, 9.149, 12.946], [10.087, 3.296, 12.925], [9.544, 9.581, 16.471], [1.239, 2.585, 11.65], [4.396, 7.525, 15.15], [9.644, 6.179, 16.48], [10.126, 2.904, 10.271], [6.735, 7.888, 14.558], [6.235, 4.305, 15.459], [7.031, 5.359, 11.79], [6.024, 7.741, 10.637], [10.271, 9.704, 18.795], [0.522, 7.811, 16.888], [8.608, 1.262, 11.753], [5.565, 5.748, 13.7], [2.479, 8.296, 16.184], [9.151, 7.954, 14.852], [9.916, 4.038, 15.475], [3.803, 5.002, 15.497], [8.462, 4.42, 17.692]]}, "notes_on_the_results": {"known_limit": "Where our DFT code holds a lanthanide's 4f shell in the core, it uses pslibrary's PAW files with an added f projector. That projector was set by agreement with VASP, so a repeat in VASP isn't wholly independent. "}, "run_times": ["melt and quench of 2 cells with the learned potential PET-MAD, 64 runs (164 atoms): 2,172 to 5,386 s each on 4 vCPUs (AMD EPYC, Intel Xeon).", "r²SCAN relaxation in our DFT code, 128 runs (164 atoms): 154 to 1,190 s each on 16 vCPUs (AMD EPYC, Intel Xeon).", "HSE06 single point in our DFT code, 4 runs (164 atoms): 457 to 624 s each on 16 vCPUs (AMD EPYC)."]}